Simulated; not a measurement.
{"series": "SiI2N(C(CH3)(NCH(CH3)2))(CH(CH3)2)* → SiIN(C(CH3)(NCH(CH3)2))(CH(CH3)2)* + I*, on the clean faces of conductors", "what_changes": "the face", "about": "These values are gathered from the members' own records, and the series may have further members that aren't given here. A pair of members is compared in the methods that have both. The methods disagree on it if two put it in opposite orders, each by more than any stated margin, and it's otherwise too close to tell if one is within that margin. Signs are counted likewise. A percentage is null where the mean size is within the margin. Agreement between methods doesn't show that they're right.", "quantities": [{"quantity": "the reaction's energy, in eV"}, {"quantity": "the barrier, as the rise from the reactants to the highest of them, the top and the products, in eV", "methods_and_checks": ["Plane-wave PAW DFT. rev-vdW-DF2 made the structures and vibrations, from starts that learned potentials proposed, and r²SCAN+rVV10, optB88-vdW and RPBE are single points on those structures. optB88-vdW is close kin to rev-vdW-DF2, so their agreement shows little, and RPBE has no dispersion, so it binds large fragments too weakly. A star marks what is adsorbed. Each fragment is alone in its cell on a clean face, where a film that grows is crowded and rough. Energies are electronic, with no zero-point energy unless they say so. Against 15 barriers of small molecules on Ru, Rh, Ir and NiAl, derived from measurements (three are those of functionals that match molecular beams, one of them RPBE), the mean absolute error was 0.41 eV (46% of the mean size) in rev-vdW-DF2, 0.50 (55%) in r²SCAN+rVV10, 0.35 (39%) in optB88-vdW and 0.16 (18%) in RPBE. On average rev-vdW-DF2 put the 7 from the gas 0.56 eV (77%) too low, the 5 splittings on the surface 0.29 eV (31%) too low and the 3 recombinations 0.28 eV (22%) too high. In rev-vdW-DF2, 29 differences between them of over 0.2 eV (0.87 on average) were 58% off, and 86% had the right sign. So rev-vdW-DF2 missed our pass mark (0.2 eV and 25%, with differences under 50% off and 85% right in sign). RPBE met it. Trends between faces are barely tested. No measured case had a halogen, a precursor or a large ligand, or was on Mo or a silicide."], "members": [{"member": "CoSi(100)", "rev-vdW-DF2": 0.16, "r²SCAN+rVV10": 0.17, "optB88-vdW": 0.13}, {"member": "CoSi₂(110)", "note": "On a rigid slab the saddle has no imaginary mode, so its lowest one is left out of the rates.", "rev-vdW-DF2": 0.19, "r²SCAN+rVV10": 0.14, "optB88-vdW": 0.25}, {"member": "CoSi₂(111)", "rev-vdW-DF2": 0.09, "r²SCAN+rVV10": 0.09, "optB88-vdW": 0.09}, {"member": "NiSi(010)", "rev-vdW-DF2": 0.05, "r²SCAN+rVV10": 0.11, "optB88-vdW": 0.1}, {"member": "NiSi(111)", "note": "SiIN(C(CH3)(NCH(CH3)2))(CH(CH3)2)* moves an atom of the slab by 0.86 Å, so it doesn't simply lie on the face as that was cut. On a rigid slab the saddle has no imaginary mode, so its lowest one is left out of the rates. ", "rev-vdW-DF2": 0.1, "r²SCAN+rVV10": 0.04, "optB88-vdW": 0.08}, {"member": "NiSi₂(111)", "r²SCAN+rVV10": 0.43, "optB88-vdW": 0.34}, {"member": "δ-Ni₂Si(100)", "r²SCAN+rVV10": 0.27, "optB88-vdW": 0.21}]}]}